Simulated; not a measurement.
{"formula": "Tm2O3", "space_group": "Ia-3", "property": "surface energy and band edges", "of": {"face": "(2 0 1)", "termination": "O (out of TmO2), with Tm at 0.20 Å, TmO (out of TmO2) at 0.66 Å and 2 O at 0.96 Å beneath it as cut"}, "method": {"name": "r²SCAN on a slab", "program": "our DFT code", "known_error": "In our r²SCAN tests on ten faces, ionisation energies were 0.8 eV too low on average and up to 1.7 (MgO and ZnO), and seven faces' affinities 0.4 eV off on average and up to 1.2; the surface energy is untested."}, "notes": ["The band edges are the crystal's own, and leave out the face's states in the gap.", "The cut isn't flat, but goes round some atoms.", "The cut breaks 18.2 Tm–O (2.20 to 2.29 Å) bonds per nm², for the two new faces together.", "The band edges leave out the 4f levels of Tm, which may really lie in the gap and set the ionisation energy or the affinity.", "The slab is bare and stoichiometric. A learned potential (PET-OMat) chose its cut and starting positions, from which r²SCAN relaxed it, with its middle held. A reconstruction may have been missed.", "The remaining notes are on the crystal's structure and ground state.", "Tm is calculated as trivalent, with its 4f electrons held in the core, so their moment and levels are left out. Its PAW file is pslibrary's, regenerated with an added f projector that was set by agreement with VASP.", "Tm's empty 4f level may really lie below the conduction band, and narrow the gap.", "The gap in r²SCAN is usually too narrow, unless a real 4f level lies inside it."], "caution": "The crystal's structure or ground state is in some doubt; see the notes after the results.", "structure": {"cell": {"a": 10.385}, "sites": [["Tm", "8a", 0, 0, 0], ["Tm", "24d", 0.2833, 0, 0.25], ["O", "48e", 0.0979, 0.1412, 0.6299]], "relaxed_in": "r²SCAN", "starting_structure": "a measured one from the Crystallography Open Database", "slab": {"atoms": 320, "thickness_A": 18.6, "surface_cell": {"a": 10.39, "b": 23.22, "gamma": 90.0}}}, "values": {"surface_energy_J_per_m2": 2.13, "ionisation_energy_eV": 5.33, "electron_affinity_eV": 0.7, "gap_at_face_eV": 1.53, "filled_surface_states_above_valence_top_eV": 1.42, "empty_surface_states_below_conduction_bottom_eV": 1.68, "tensile_surface_stress_averaged_over_directions_N_per_m": -0.5, "outer_atoms_move_out_from_slab_middle_A": {"O": -0.05}}, "ground_state": {"method": "r²SCAN", "program": "our DFT code", "energy_above_hull_meV_per_atom": 0, "magnetic_order_without_4f_moments": "none"}, "notes_on_the_results": {"notes": ["A calculation of the band edges in HSE06 failed.", "The remaining notes are on the crystal's structure and ground state.", "Learned potentials relaxed some other structures of this formula and put them higher, and DFT didn't calculate them, so one may still be lower."]}, "run_times": {"this_property": ["The learned potential PET-OMat, first guess at the structure, which DFT may not use (40 atoms): 8 s on 4 vCPUs (Intel Xeon).", "The learned potential PET-OMat, screening and relaxations of candidate slabs, 7 runs: from 8 s (at most 128 atoms) to 3.6 min (at most 200 atoms, 5 faces) on 16 vCPUs (Intel Xeon), summing to 12 min.", "Our DFT code, r²SCAN relaxation in a fixed cell, 6 runs (cell with vacuum): from 33 s (80 atoms, 4 k-points, 5 steps) to 2.5 min (320 atoms, 2 k-points, 5 steps) on 16 vCPUs (AMD EPYC), summing to 8.0 min.", "Our DFT code, r²SCAN single point, 15 runs: from 12 s (40 atoms, 22 k-points) to 7.2 min (40 atoms, 504 k-points) on 16 vCPUs, summing to 27 min.", "Our DFT code, r²SCAN single point (40 atoms, 36 k-points): 65 s on 4 vCPUs (Intel Xeon).", "Our DFT code, r²SCAN single point (240 atoms, 21 k-points, cell with vacuum): 27 min on 32 vCPUs (Intel Xeon).", "Our DFT code, r²SCAN single point with band energies, 3 runs (cell with vacuum): from 2.6 min (120 atoms, 9 k-points, bands at 20 k-points) to 15 min (320 atoms, 2 k-points, bands at 9 k-points) on 16 vCPUs, summing to 21 min.", "Our DFT code, r²SCAN single point with band energies (40 atoms, 3×3×3 k-mesh, bands at 1 k-point): 21 s on 4 vCPUs (Intel Xeon).", "Our DFT code, HSE06 single point with band energies (40 atoms, 3×3×3 k-mesh, bands at 1 k-point): 2.5 min on 32 vCPUs (Intel Xeon).", "Our DFT code, HSE06 single point (160 atoms, 1 k-point, cell with vacuum): 20 min on 16 vCPUs (AMD EPYC).", "Our DFT code, HSE06 single point (80 atoms, 4 k-points, cell with vacuum): 51 min on 32 vCPUs (Intel Xeon).", "Our DFT code, HSE06 single point, out of memory (200 atoms, 2 k-points, cell with vacuum): 92 s on 16 vCPUs (AMD EPYC).", "Together these used 67 vCPU-hours.", "These runs were for 4 cuts of its faces together."]}}